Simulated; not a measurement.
{"material": "amorphous Be₀.₇Hf₀.₃O₁.₃ on GaN", "family": "amorphous insulators on GaN and silicon carbide", "design": {"channel": "GaN", "host": "Be", "guest": "Hf", "share": 0.3, "nitrogen": 0}, "what": "one periodic stack of amorphous Be₀.₇Hf₀.₃O₁.₃ and GaN(0001), with two interfaces", "formula": "Be40Ga120Hf17H18N120O83", "method": "Quenched from the melt with the learned potential PET-MAD, and partly relaxed in r²SCAN with the channel's inner planes held. The barriers use this stack's line-up, HSE06 edges for the channel, and dielectric-dependent PBE0 edges for the vibrating glass. The channel is two mirrored halves, whose backs are capped with hydrogen and face each other across a gap.", "check_against_measurements": {"summary": "Barriers for holes were compared with 18 photoemission values from three groups, mostly of simple oxides on GaN. A change of insulator within one group's values was 0.63 eV off, against 1.03 eV for predicting no change, but among the metal oxides alone it was hardly better than predicting no change. Barriers for electrons failed the same check (1.6 eV off, no better than no change), and oxynitrides, the interface's own dipole and the other properties are unchecked.", "properties": {"barrier for holes": {"bar": "missed, with an error in a change of 0.63 eV, where 0.5 was allowed and predicting no change gives 1.03", "least_change_taken_as_resolved": "0.65 eV"}}, "failed": {"barrier for electrons": "an error in a change of 1.63 eV, against a bar of 0.50 and 1.60 for predicting no change"}}, "known_limit": "Against 12 measured cases on GaN and SiC, ten of this method's conduction edges were within about 0.8 eV, as often high as low. MgO's was about 3 eV too low, and that of an oxide of Al and Ti 1.5 eV too high. So a change in the barrier for electrons between insulators was no better than predicting none.", "caveats": ["By our own rule, a cell is partly crystallised if its cations' strongest Bragg peak is over half a perfect crystal's. Glassy ones have 0.15 to 0.4 of it, and some lie between.", "The hybrid's gaps of these glasses can miss those of real films by about 2 eV either way. Silica's is 9.9 eV against a measured 8.9 (Afanas'ev and Stesmans, 2000), and MgO's barriers on GaN are 2.3 eV for holes and 0.1 for electrons, against a measured 1.2 and 2.8 (Supardan and colleagues, 2019)."], "quench_ps": 15.0, "partly_crystallised": false, "strongest_bragg_peak_of_the_cations": 0.176, "barriers_ev": {"electrons": 2.414, "holes": 1.543}, "r2scan_gap_at_one_k_point_ev": 2.353, "largest_force_left_ev_angstrom": 0.089, "structure_from_learned_potential": {"lattice_angstrom": [[9.567, 5.524, 0.0], [-9.567, 5.524, 0.0], [0.0, 0.0, 44.62]], "sites_fractional": [["Ga", 0.9973, 0.4973, 0.6274], ["Ga", 0.1623, 0.8304, 0.6294], ["Ga", 0.0035, 0.0081, 0.6284], ["Ga", 0.1798, 0.335, 0.6294], ["Ga", 0.3301, 0.662, 0.6292], ["Ga", 0.3339, 0.1609, 0.6283], ["Ga", 0.5054, 0.503, 0.6257], ["Ga", 0.6637, 0.8315, 0.6284], ["Ga", 0.5013, 0.9988, 0.6271], ["Ga", 0.6676, 0.331, 0.631], ["Ga", 0.8341, 0.67, 0.63], ["Ga", 0.8366, 0.1677, 0.6269], ["N", 0.1651, 0.6658, 0.615], ["N", 0.3317, 0.9936, 0.6142], ["N", 0.1724, 0.1687, 0.6133], ["N", 0.3368, 0.5019, 0.6133], ["N", 0.4966, 0.8299, 0.6145], ["N", 0.5012, 0.3296, 0.6152], ["N", 0.672, 0.6708, 0.6132], ["N", 0.8316, 0.9974, 0.6144], ["N", 0.6686, 0.1676, 0.614], ["N", 0.8289, 0.5007, 0.6149], ["N", 0.0002, 0.8372, 0.6155], ["N", 0.0087, 0.333, 0.6151], ["Ga", 0.1669, 0.667, 0.5709], ["Ga", 0.3327, 0.999, 0.5705], ["Ga", 0.1676, 0.1674, 0.5703], ["Ga", 0.3332, 0.5001, 0.5701], ["Ga", 0.4995, 0.8324, 0.5706], ["Ga", 0.5004, 0.3322, 0.571], ["Ga", 0.6682, 0.6678, 0.5702], ["Ga", 0.833, 0.9991, 0.5706], ["Ga", 0.6669, 0.1674, 0.5705], ["Ga", 0.8317, 0.5, 0.571], ["Ga", 0.9998, 0.8337, 0.5711], ["Ga", 0.0019, 0.3333, 0.5708], ["N", 0.0, 0.5, 0.5563], ["N", 0.1667, 0.8333, 0.5563], ["N", 0.0, 0.0, 0.5563], ["N", 0.1667, 0.3333, 0.5563], ["N", 0.3333, 0.6667, 0.5563], ["N", 0.3333, 0.1667, 0.5563], ["N", 0.5, 0.5, 0.5563], ["N", 0.6667, 0.8333, 0.5563], ["N", 0.5, 0.0, 0.5563], ["N", 0.6667, 0.3333, 0.5563], ["N", 0.8333, 0.6667, 0.5563], ["N", 0.8333, 0.1667, 0.5563], ["Ga", 0.0, 0.5, 0.5124], ["Ga", 0.1667, 0.8333, 0.5124], ["Ga", 0.0, 0.0, 0.5124], ["Ga", 0.1667, 0.3333, 0.5124], ["Ga", 0.3333, 0.6667, 0.5124], ["Ga", 0.3333, 0.1667, 0.5124], ["Ga", 0.5, 0.5, 0.5124], ["Ga", 0.6667, 0.8333, 0.5124], ["Ga", 0.5, 0.0, 0.5124], ["Ga", 0.6667, 0.3333, 0.5124], ["Ga", 0.8333, 0.6667, 0.5124], ["Ga", 0.8333, 0.1667, 0.5124], ["N", 0.1667, 0.6667, 0.498], ["N", 0.3333, 1.0, 0.498], ["N", 0.1667, 0.1667, 0.498], ["N", 0.3333, 0.5, 0.498], ["N", 0.5, 0.8333, 0.498], ["N", 0.5, 0.3333, 0.498], ["N", 0.6667, 0.6667, 0.498], ["N", 0.8333, 1.0, 0.498], ["N", 0.6667, 0.1667, 0.498], ["N", 0.8333, 0.5, 0.498], ["N", 0.0, 0.8333, 0.498], ["N", 1.0, 0.3333, 0.498], ["Ga", 0.1667, 0.6667, 0.4542], ["Ga", 0.3333, 1.0, 0.4542], ["Ga", 0.1667, 0.1667, 0.4542], ["Ga", 0.3333, 0.5, 0.4542], ["Ga", 0.5, 0.8333, 0.4542], ["Ga", 0.5, 0.3333, 0.4542], ["Ga", 0.6667, 0.6667, 0.4542], ["Ga", 0.8333, 1.0, 0.4542], ["Ga", 0.6667, 0.1667, 0.4542], ["Ga", 0.8333, 0.5, 0.4542], ["Ga", 0.0, 0.8333, 0.4542], ["Ga", 1.0, 0.3333, 0.4542], ["N", 0.0, 0.5, 0.4398], ["N", 0.1667, 0.8333, 0.4398], ["N", 0.0, 0.0, 0.4398], ["N", 0.1667, 0.3333, 0.4398], ["N", 0.3333, 0.6667, 0.4398], ["N", 0.3333, 0.1667, 0.4398], ["N", 0.5, 0.5, 0.4398], ["N", 0.6667, 0.8333, 0.4398], ["N", 0.5, 0.0, 0.4398], ["N", 0.6667, 0.3333, 0.4398], ["N", 0.8333, 0.6667, 0.4398], ["N", 0.8333, 0.1667, 0.4398], ["Ga", 0.0, 0.5, 0.396], ["Ga", 0.1667, 0.8333, 0.396], ["Ga", 0.0, 0.0, 0.396], ["Ga", 0.1667, 0.3333, 0.396], ["Ga", 0.3333, 0.6667, 0.396], ["Ga", 0.3333, 0.1667, 0.396], ["Ga", 0.5, 0.5, 0.396], ["Ga", 0.6667, 0.8333, 0.396], ["Ga", 0.5, 0.0, 0.396], ["Ga", 0.6667, 0.3333, 0.396], ["Ga", 0.8333, 0.6667, 0.396], ["Ga", 0.8333, 0.1667, 0.396], ["N", 0.1667, 0.6667, 0.3816], ["N", 0.3333, 1.0, 0.3816], ["N", 0.1667, 0.1667, 0.3816], ["N", 0.3333, 0.5, 0.3816], ["N", 0.5, 0.8333, 0.3816], ["N", 0.5, 0.3333, 0.3816], ["N", 0.6667, 0.6667, 0.3816], ["N", 0.8333, 1.0, 0.3816], ["N", 0.6667, 0.1667, 0.3816], ["N", 0.8333, 0.5, 0.3816], ["N", 0.0, 0.8333, 0.3816], ["N", 1.0, 0.3333, 0.3816], ["H", 0.3333, 1.0, 0.3588], ["H", 0.1667, 0.1667, 0.3588], ["H", 0.3333, 0.5, 0.3588], ["H", 0.5, 0.8333, 0.3588], ["H", 0.6667, 0.6667, 0.3588], ["H", 0.6667, 0.1667, 0.3588], ["H", 0.8333, 0.5, 0.3588], ["H", 0.0, 0.8333, 0.3588], ["H", 1.0, 0.3333, 0.3588], ["Ga", 0.9994, 0.5024, 0.9981], ["Ga", 0.1738, 0.8327, 0.9999], ["Ga", 0.9943, 0.0006, 0.0024], ["Ga", 0.1654, 0.3303, 0.0002], ["Ga", 0.3278, 0.6611, 0.9988], ["Ga", 0.3285, 0.1579, 0.9993], ["Ga", 0.5057, 0.5018, 0.0008], ["Ga", 0.6635, 0.8292, 0.9998], ["Ga", 0.4988, 0.0006, 0.9995], ["Ga", 0.67, 0.3293, 0.0003], ["Ga", 0.837, 0.6712, 0.0001], ["Ga", 0.8259, 0.1588, 0.0009], ["N", 0.1643, 0.6618, 0.0149], ["N", 0.3344, 0.999, 0.0156], ["N", 0.1651, 0.165, 0.0148], ["N", 0.3346, 0.497, 0.0139], ["N", 0.4955, 0.8295, 0.0126], ["N", 0.4992, 0.3294, 0.012], ["N", 0.6686, 0.6663, 0.0152], ["N", 0.8274, 0.9948, 0.0162], ["N", 0.6642, 0.1636, 0.0161], ["N", 0.8332, 0.502, 0.0136], ["N", 0.0059, 0.8362, 0.0136], ["N", 0.9968, 0.3316, 0.0122], ["Ga", 0.1664, 0.666, 0.058], ["Ga", 0.3337, 0.9998, 0.0584], ["Ga", 0.167, 0.1666, 0.0584], ["Ga", 0.3336, 0.5001, 0.0579], ["Ga", 0.4993, 0.8331, 0.0573], ["Ga", 0.4998, 0.3323, 0.0574], ["Ga", 0.6673, 0.6671, 0.0585], ["Ga", 0.8322, 0.9993, 0.059], ["Ga", 0.6659, 0.1658, 0.0587], ["Ga", 0.8338, 0.5005, 0.0577], ["Ga", 0.0015, 0.8336, 0.0579], ["Ga", 0.9994, 0.3335, 0.0573], ["N", 0.0, 0.5, 0.0725], ["N", 0.1667, 0.8333, 0.0725], ["N", 0.0, 0.0, 0.0725], ["N", 0.1667, 0.3333, 0.0725], ["N", 0.3333, 0.6667, 0.0725], ["N", 0.3333, 0.1667, 0.0725], ["N", 0.5, 0.5, 0.0725], ["N", 0.6667, 0.8333, 0.0725], ["N", 0.5, 0.0, 0.0725], ["N", 0.6667, 0.3333, 0.0725], ["N", 0.8333, 0.6667, 0.0725], ["N", 0.8333, 0.1667, 0.0725], ["Ga", 0.0, 0.5, 0.1164], ["Ga", 0.1667, 0.8333, 0.1164], ["Ga", 0.0, 0.0, 0.1164], ["Ga", 0.1667, 0.3333, 0.1164], ["Ga", 0.3333, 0.6667, 0.1164], ["Ga", 0.3333, 0.1667, 0.1164], ["Ga", 0.5, 0.5, 0.1164], ["Ga", 0.6667, 0.8333, 0.1164], ["Ga", 0.5, 0.0, 0.1164], ["Ga", 0.6667, 0.3333, 0.1164], ["Ga", 0.8333, 0.6667, 0.1164], ["Ga", 0.8333, 0.1667, 0.1164], ["N", 0.1667, 0.6667, 0.1308], ["N", 0.3333, 1.0, 0.1308], ["N", 0.1667, 0.1667, 0.1308], ["N", 0.3333, 0.5, 0.1308], ["N", 0.5, 0.8333, 0.1308], ["N", 0.5, 0.3333, 0.1308], ["N", 0.6667, 0.6667, 0.1308], ["N", 0.8333, 1.0, 0.1308], ["N", 0.6667, 0.1667, 0.1308], ["N", 0.8333, 0.5, 0.1308], ["N", 0.0, 0.8333, 0.1308], ["N", 1.0, 0.3333, 0.1308], ["Ga", 0.1667, 0.6667, 0.1746], ["Ga", 0.3333, 1.0, 0.1746], ["Ga", 0.1667, 0.1667, 0.1746], ["Ga", 0.3333, 0.5, 0.1746], ["Ga", 0.5, 0.8333, 0.1746], ["Ga", 0.5, 0.3333, 0.1746], ["Ga", 0.6667, 0.6667, 0.1746], ["Ga", 0.8333, 1.0, 0.1746], ["Ga", 0.6667, 0.1667, 0.1746], ["Ga", 0.8333, 0.5, 0.1746], ["Ga", 0.0, 0.8333, 0.1746], ["Ga", 1.0, 0.3333, 0.1746], ["N", 0.0, 0.5, 0.189], ["N", 0.1667, 0.8333, 0.189], ["N", 0.0, 0.0, 0.189], ["N", 0.1667, 0.3333, 0.189], ["N", 0.3333, 0.6667, 0.189], ["N", 0.3333, 0.1667, 0.189], ["N", 0.5, 0.5, 0.189], ["N", 0.6667, 0.8333, 0.189], ["N", 0.5, 0.0, 0.189], ["N", 0.6667, 0.3333, 0.189], ["N", 0.8333, 0.6667, 0.189], ["N", 0.8333, 0.1667, 0.189], ["Ga", 0.0, 0.5, 0.2328], ["Ga", 0.1667, 0.8333, 0.2328], ["Ga", 0.0, 0.0, 0.2328], ["Ga", 0.1667, 0.3333, 0.2328], ["Ga", 0.3333, 0.6667, 0.2328], ["Ga", 0.3333, 0.1667, 0.2328], ["Ga", 0.5, 0.5, 0.2328], ["Ga", 0.6667, 0.8333, 0.2328], ["Ga", 0.5, 0.0, 0.2328], ["Ga", 0.6667, 0.3333, 0.2328], ["Ga", 0.8333, 0.6667, 0.2328], ["Ga", 0.8333, 0.1667, 0.2328], ["N", 0.1667, 0.6667, 0.2472], ["N", 0.3333, 1.0, 0.2472], ["N", 0.1667, 0.1667, 0.2472], ["N", 0.3333, 0.5, 0.2472], ["N", 0.5, 0.8333, 0.2472], ["N", 0.5, 0.3333, 0.2472], ["N", 0.6667, 0.6667, 0.2472], ["N", 0.8333, 1.0, 0.2472], ["N", 0.6667, 0.1667, 0.2472], ["N", 0.8333, 0.5, 0.2472], ["N", 0.0, 0.8333, 0.2472], ["N", 1.0, 0.3333, 0.2472], ["H", 0.3333, 1.0, 0.27], ["H", 0.1667, 0.1667, 0.27], ["H", 0.3333, 0.5, 0.27], ["H", 0.5, 0.8333, 0.27], ["H", 0.6667, 0.6667, 0.27], ["H", 0.6667, 0.1667, 0.27], ["H", 0.8333, 0.5, 0.27], ["H", 0.0, 0.8333, 0.27], ["H", 1.0, 0.3333, 0.27], ["O", 0.1619, 0.1822, 0.8125], ["Be", 0.7513, 0.3656, 0.76], ["O", 0.2256, 0.4845, 0.8714], ["O", 0.2854, 0.1015, 0.9595], ["Be", 0.6576, 0.3728, 0.876], ["Be", 0.7366, 0.2524, 0.8383], ["Be", 0.7642, 0.0445, 0.7261], ["O", 0.3408, 0.2814, 0.8525], ["O", 0.7663, 0.9744, 0.9118], ["Be", 0.4046, 0.4304, 0.6861], ["O", 0.0084, 0.5362, 0.9563], ["Be", 0.2675, 0.6008, 0.8052], ["O", 0.4184, 0.162, 0.7933], ["O", 0.6538, 0.2001, 0.7686], ["O", 0.1308, 0.2779, 0.7588], ["O", 0.6595, 0.2915, 0.6729], ["Be", 0.5292, 0.6053, 0.7929], ["Hf", 0.1026, 0.435, 0.7573], ["O", 0.7005, 0.1813, 0.9128], ["Be", 0.8144, 0.6804, 0.8121], ["Hf", 0.2972, 0.6892, 0.8779], ["Be", 0.8055, 0.6292, 0.8981], ["O", 0.2856, 0.6113, 0.9581], ["O", 0.6937, 0.1298, 0.7149], ["Hf", 0.2865, 0.0958, 0.8259], ["Be", 0.7879, 0.2044, 0.7841], ["Be", 0.6668, 0.6654, 0.6797], ["Be", 0.6632, 0.1314, 0.6803], ["O", 0.3185, 0.6344, 0.6707], ["O", 0.9589, 0.0058, 0.9605], ["O", 0.4799, 0.9523, 0.7745], ["O", 0.499, 0.037, 0.9588], ["Be", 0.9898, 0.6314, 0.8527], ["Hf", 0.9843, 0.7532, 0.7057], ["Be", 0.1786, 0.6722, 0.9463], ["O", 0.8983, 0.618, 0.8245], ["O", 0.0266, 0.0772, 0.6675], ["O", 0.6627, 0.8879, 0.7371], ["O", 0.3834, 0.835, 0.7183], ["Be", 0.2319, 0.4785, 0.6916], ["O", 0.4349, 0.6316, 0.9041], ["O", 0.2258, 0.889, 0.8018], ["O", 0.2429, 0.3488, 0.6709], ["O", 0.653, 0.6, 0.8103], ["Be", 0.5018, 0.5131, 0.7307], ["O", 0.5221, 0.5141, 0.7645], ["O", 0.6239, 0.6604, 0.7147], ["Hf", 0.1373, 0.8549, 0.8922], ["Be", 0.6879, 0.6851, 0.9468], ["Be", 0.0671, 0.1322, 0.7346], ["O", 0.7004, 0.1221, 0.8572], ["Hf", 0.3548, 0.4893, 0.9366], ["Hf", 0.8614, 0.1485, 0.8856], ["O", 0.5298, 0.5411, 0.9586], ["Hf", 0.1533, 0.1412, 0.9339], ["Be", 0.7855, 0.9795, 0.9479], ["Be", 0.6091, 0.1832, 0.7338], ["O", 0.3027, 0.123, 0.6689], ["Be", 0.3589, 0.2147, 0.7209], ["O", 0.7544, 0.4701, 0.9019], ["Be", 0.3923, 0.2855, 0.885], ["O", 0.8384, 0.7104, 0.9593], ["O", 0.0148, 0.2801, 0.8509], ["O", 0.2423, 0.6429, 0.7706], ["O", 0.1734, 0.7604, 0.8559], ["Be", 0.9436, 0.8615, 0.9478], ["O", 0.5071, 0.0055, 0.6693], ["O", 0.8728, 0.8353, 0.7988], ["O", 0.3922, 0.01, 0.8474], ["O", 0.8258, 0.6951, 0.6723], ["O", 0.4817, 0.8687, 0.8874], ["O", 0.0578, 0.9192, 0.9245], ["Hf", 0.7647, 0.9129, 0.818], ["O", 0.1802, 0.6914, 0.9106], ["O", 0.385, 0.5494, 0.8138], ["O", 0.739, 0.4563, 0.7833], ["O", 0.1735, 0.8725, 0.7296], ["O", 0.7135, 0.3085, 0.9611], ["O", 0.3346, 0.992, 0.9105], ["O", 0.8983, 0.348, 0.7552], ["O", 0.6385, 0.8019, 0.6698], ["O", 0.8757, 0.9938, 0.8555], ["Be", 0.5098, 0.1063, 0.7826], ["O", 0.9194, 0.1, 0.7181], ["O", 0.1859, 0.3139, 0.9587], ["Be", 0.0206, 0.0324, 0.8699], ["O", 0.6963, 0.3633, 0.8439], ["O", 0.8752, 0.8017, 0.737], ["O", 0.2241, 0.8262, 0.9608], ["O", 0.471, 0.3672, 0.7099], ["O", 0.6073, 0.7812, 0.8478], ["O", 0.443, 0.1305, 0.7235], ["O", 0.5742, 0.7805, 0.7927], ["Be", 0.9205, 0.1074, 0.6839], ["Hf", 0.2807, 0.8367, 0.763], ["Be", 0.7295, 0.7887, 0.7326], ["O", 0.9537, 0.5808, 0.7207], ["O", 0.6984, 0.3575, 0.726], ["Be", 0.6578, 0.1416, 0.9487], ["O", 0.3237, 0.3135, 0.9126], ["O", 0.7104, 0.6869, 0.9097], ["O", 0.1304, 0.991, 0.8617], ["Be", 0.4815, 0.7241, 0.8235], ["O", 0.0459, 0.0334, 0.7628], ["Hf", 0.8881, 0.3883, 0.7042], ["Be", 0.3389, 0.9861, 0.9472], ["O", 0.7744, 0.1051, 0.9617], ["O", 0.534, 0.5263, 0.666], ["O", 0.1472, 0.828, 0.6719], ["Hf", 0.6237, 0.7954, 0.8925], ["Hf", 0.851, 0.4006, 0.9282], ["Hf", 0.5124, 0.0703, 0.8855], ["O", 0.3707, 0.527, 0.7135], ["Be", 0.7923, 0.46, 0.8167], ["Be", 0.9876, 0.3883, 0.8285], ["Be", 0.5962, 0.339, 0.7006], ["Be", 0.2863, 0.8488, 0.8309], ["Hf", 0.3307, 0.9658, 0.6948], ["O", 0.9993, 0.4932, 0.855], ["O", 0.0421, 0.1313, 0.8969], ["O", 0.3465, 0.7379, 0.8283], ["Hf", 0.4797, 0.7368, 0.7007], ["O", 0.7572, 0.0452, 0.788], ["O", 0.6776, 0.8214, 0.9583], ["O", 0.971, 0.3444, 0.9045], ["O", 0.9575, 0.4744, 0.6665], ["O", 0.8413, 0.3055, 0.812], ["Be", 0.9406, 0.8856, 0.767], ["O", 0.5139, 0.2566, 0.8868], ["Hf", 0.2271, 0.3651, 0.8362], ["O", 0.9435, 0.6992, 0.8817], ["O", 0.1259, 0.4482, 0.8067], ["O", 0.8192, 0.154, 0.6683], ["Be", 0.6048, 0.9128, 0.7715], ["Be", 0.0556, 0.4149, 0.8743], ["Be", 0.6308, 0.4992, 0.7838], ["O", 0.0959, 0.4328, 0.7116], ["Be", 0.1867, 0.165, 0.6813], ["Be", 0.1125, 0.1642, 0.7809], ["O", 0.2021, 0.1604, 0.7159]]}, "structure_after_r2scan": {"lattice_angstrom": [[9.567, 5.524, 0.0], [-9.567, 5.524, 0.0], [0.0, 0.0, 44.62]], "sites_fractional": [["Ga", 0.9976, 0.4989, 0.6277], ["Ga", 0.1629, 0.8325, 0.6295], ["Ga", 0.0043, 0.0102, 0.6288], ["Ga", 0.1802, 0.3374, 0.6296], ["Ga", 0.3309, 0.6641, 0.6293], ["Ga", 0.3343, 0.1631, 0.6286], ["Ga", 0.5057, 0.5046, 0.626], ["Ga", 0.6644, 0.8336, 0.6285], ["Ga", 0.5021, 0.0011, 0.6274], ["Ga", 0.6682, 0.3334, 0.6311], ["Ga", 0.8345, 0.6724, 0.6301], ["Ga", 0.8367, 0.1689, 0.6271], ["N", 0.1655, 0.6675, 0.615], ["N", 0.3326, 0.9959, 0.6144], ["N", 0.1729, 0.1708, 0.6135], ["N", 0.3375, 0.5039, 0.6134], ["N", 0.4974, 0.8321, 0.6146], ["N", 0.5017, 0.3317, 0.6153], ["N", 0.672, 0.6725, 0.6133], ["N", 0.8326, 0.9992, 0.6144], ["N", 0.6691, 0.1697, 0.6141], ["N", 0.8297, 0.5029, 0.615], ["N", 0.0009, 0.8392, 0.6155], ["N", 0.0087, 0.3345, 0.6151], ["Ga", 0.1669, 0.6672, 0.571], ["Ga", 0.3328, 0.9992, 0.5707], ["Ga", 0.1677, 0.1677, 0.5704], ["Ga", 0.3333, 0.5003, 0.5703], ["Ga", 0.4995, 0.8328, 0.5707], ["Ga", 0.5005, 0.3325, 0.5711], ["Ga", 0.6683, 0.668, 0.5702], ["Ga", 0.8331, 0.9993, 0.5706], ["Ga", 0.6669, 0.1677, 0.5706], ["Ga", 0.8317, 0.5003, 0.5712], ["Ga", 0.9998, 0.834, 0.5712], ["Ga", 0.0021, 0.3336, 0.5709], ["N", 0.0, 0.5, 0.5563], ["N", 0.1667, 0.8333, 0.5563], ["N", 0.0, 0.0, 0.5563], ["N", 0.1667, 0.3333, 0.5563], ["N", 0.3333, 0.6667, 0.5563], ["N", 0.3333, 0.1667, 0.5563], ["N", 0.5, 0.5, 0.5563], ["N", 0.6667, 0.8333, 0.5563], ["N", 0.5, 0.0, 0.5563], ["N", 0.6667, 0.3333, 0.5563], ["N", 0.8333, 0.6667, 0.5563], ["N", 0.8333, 0.1667, 0.5563], ["Ga", 0.0, 0.5, 0.5124], ["Ga", 0.1667, 0.8333, 0.5124], ["Ga", 0.0, 0.0, 0.5124], ["Ga", 0.1667, 0.3333, 0.5124], ["Ga", 0.3333, 0.6667, 0.5124], ["Ga", 0.3333, 0.1667, 0.5124], ["Ga", 0.5, 0.5, 0.5124], ["Ga", 0.6667, 0.8333, 0.5124], ["Ga", 0.5, 0.0, 0.5124], ["Ga", 0.6667, 0.3333, 0.5124], ["Ga", 0.8333, 0.6667, 0.5124], ["Ga", 0.8333, 0.1667, 0.5124], ["N", 0.1667, 0.6667, 0.498], ["N", 0.3333, 1.0, 0.498], ["N", 0.1667, 0.1667, 0.498], ["N", 0.3333, 0.5, 0.498], ["N", 0.5, 0.8333, 0.498], ["N", 0.5, 0.3333, 0.498], ["N", 0.6667, 0.6667, 0.498], ["N", 0.8333, 1.0, 0.498], ["N", 0.6667, 0.1667, 0.498], ["N", 0.8333, 0.5, 0.498], ["N", 0.0, 0.8333, 0.498], ["N", 1.0, 0.3333, 0.498], ["Ga", 0.1667, 0.6667, 0.4542], ["Ga", 0.3333, 1.0, 0.4542], ["Ga", 0.1667, 0.1667, 0.4542], ["Ga", 0.3333, 0.5, 0.4542], ["Ga", 0.5, 0.8333, 0.4542], ["Ga", 0.5, 0.3333, 0.4542], ["Ga", 0.6667, 0.6667, 0.4542], ["Ga", 0.8333, 1.0, 0.4542], ["Ga", 0.6667, 0.1667, 0.4542], ["Ga", 0.8333, 0.5, 0.4542], ["Ga", 0.0, 0.8333, 0.4542], ["Ga", 1.0, 0.3333, 0.4542], ["N", 0.0, 0.5, 0.4398], ["N", 0.1667, 0.8333, 0.4398], ["N", 0.0, 0.0, 0.4398], ["N", 0.1667, 0.3333, 0.4398], ["N", 0.3333, 0.6667, 0.4398], ["N", 0.3333, 0.1667, 0.4398], ["N", 0.5, 0.5, 0.4398], ["N", 0.6667, 0.8333, 0.4398], ["N", 0.5, 0.0, 0.4398], ["N", 0.6667, 0.3333, 0.4398], ["N", 0.8333, 0.6667, 0.4398], ["N", 0.8333, 0.1667, 0.4398], ["Ga", 0.0, 0.5, 0.396], ["Ga", 0.1667, 0.8333, 0.396], ["Ga", 0.0, 0.0, 0.396], ["Ga", 0.1667, 0.3333, 0.396], ["Ga", 0.3333, 0.6667, 0.396], ["Ga", 0.3333, 0.1667, 0.396], ["Ga", 0.5, 0.5, 0.396], ["Ga", 0.6667, 0.8333, 0.396], ["Ga", 0.5, 0.0, 0.396], ["Ga", 0.6667, 0.3333, 0.396], ["Ga", 0.8333, 0.6667, 0.396], ["Ga", 0.8333, 0.1667, 0.396], ["N", 0.1667, 0.6667, 0.3816], ["N", 0.3333, 1.0, 0.3816], ["N", 0.1667, 0.1667, 0.3816], ["N", 0.3333, 0.5, 0.3816], ["N", 0.5, 0.8333, 0.3816], ["N", 0.5, 0.3333, 0.3816], ["N", 0.6667, 0.6667, 0.3816], ["N", 0.8333, 1.0, 0.3816], ["N", 0.6667, 0.1667, 0.3816], ["N", 0.8333, 0.5, 0.3816], ["N", 0.0, 0.8333, 0.3816], ["N", 1.0, 0.3333, 0.3816], ["H", 0.3333, 1.0, 0.3588], ["H", 0.1667, 0.1667, 0.3588], ["H", 0.3333, 0.5, 0.3588], ["H", 0.5, 0.8333, 0.3588], ["H", 0.6667, 0.6667, 0.3588], ["H", 0.6667, 0.1667, 0.3588], ["H", 0.8333, 0.5, 0.3588], ["H", 0.0, 0.8333, 0.3588], ["H", 1.0, 0.3333, 0.3588], ["Ga", 0.9987, 0.5034, 0.9982], ["Ga", 0.1734, 0.8335, 1.0], ["Ga", 0.9942, 0.002, 0.0024], ["Ga", 0.1649, 0.3313, 0.0002], ["Ga", 0.3269, 0.6617, 0.9987], ["Ga", 0.3278, 0.1586, 0.9996], ["Ga", 0.5045, 0.5026, 0.0005], ["Ga", 0.6631, 0.8303, 0.9999], ["Ga", 0.4982, 0.0016, 0.9995], ["Ga", 0.6696, 0.3304, 0.0006], ["Ga", 0.8361, 0.672, 0.9999], ["Ga", 0.8252, 0.1596, 0.0011], ["N", 0.164, 0.6626, 0.0149], ["N", 0.334, 0.9996, 0.0158], ["N", 0.1648, 0.1661, 0.0149], ["N", 0.334, 0.498, 0.0139], ["N", 0.495, 0.8302, 0.0126], ["N", 0.4987, 0.3306, 0.0121], ["N", 0.6679, 0.667, 0.0152], ["N", 0.8271, 0.9956, 0.0163], ["N", 0.6637, 0.1644, 0.0163], ["N", 0.833, 0.5034, 0.0137], ["N", 0.0052, 0.8371, 0.0136], ["N", 0.9964, 0.3325, 0.0123], ["Ga", 0.1664, 0.6661, 0.058], ["Ga", 0.3337, 0.9999, 0.0585], ["Ga", 0.1669, 0.1668, 0.0584], ["Ga", 0.3335, 0.5002, 0.0578], ["Ga", 0.4991, 0.8332, 0.0572], ["Ga", 0.4997, 0.3326, 0.0573], ["Ga", 0.6672, 0.6672, 0.0584], ["Ga", 0.832, 0.9993, 0.059], ["Ga", 0.6658, 0.1658, 0.0588], ["Ga", 0.8338, 0.5008, 0.0577], ["Ga", 0.0014, 0.8337, 0.0578], ["Ga", 0.9994, 0.3336, 0.0573], ["N", 0.0, 0.5, 0.0725], ["N", 0.1667, 0.8333, 0.0725], ["N", 0.0, 0.0, 0.0725], ["N", 0.1667, 0.3333, 0.0725], ["N", 0.3333, 0.6667, 0.0725], ["N", 0.3333, 0.1667, 0.0725], ["N", 0.5, 0.5, 0.0725], ["N", 0.6667, 0.8333, 0.0725], ["N", 0.5, 0.0, 0.0725], ["N", 0.6667, 0.3333, 0.0725], ["N", 0.8333, 0.6667, 0.0725], ["N", 0.8333, 0.1667, 0.0725], ["Ga", 0.0, 0.5, 0.1164], ["Ga", 0.1667, 0.8333, 0.1164], ["Ga", 0.0, 0.0, 0.1164], ["Ga", 0.1667, 0.3333, 0.1164], ["Ga", 0.3333, 0.6667, 0.1164], ["Ga", 0.3333, 0.1667, 0.1164], ["Ga", 0.5, 0.5, 0.1164], ["Ga", 0.6667, 0.8333, 0.1164], ["Ga", 0.5, 0.0, 0.1164], ["Ga", 0.6667, 0.3333, 0.1164], ["Ga", 0.8333, 0.6667, 0.1164], ["Ga", 0.8333, 0.1667, 0.1164], ["N", 0.1667, 0.6667, 0.1308], ["N", 0.3333, 1.0, 0.1308], ["N", 0.1667, 0.1667, 0.1308], ["N", 0.3333, 0.5, 0.1308], ["N", 0.5, 0.8333, 0.1308], ["N", 0.5, 0.3333, 0.1308], ["N", 0.6667, 0.6667, 0.1308], ["N", 0.8333, 1.0, 0.1308], ["N", 0.6667, 0.1667, 0.1308], ["N", 0.8333, 0.5, 0.1308], ["N", 0.0, 0.8333, 0.1308], ["N", 1.0, 0.3333, 0.1308], ["Ga", 0.1667, 0.6667, 0.1746], ["Ga", 0.3333, 1.0, 0.1746], ["Ga", 0.1667, 0.1667, 0.1746], ["Ga", 0.3333, 0.5, 0.1746], ["Ga", 0.5, 0.8333, 0.1746], ["Ga", 0.5, 0.3333, 0.1746], ["Ga", 0.6667, 0.6667, 0.1746], ["Ga", 0.8333, 1.0, 0.1746], ["Ga", 0.6667, 0.1667, 0.1746], ["Ga", 0.8333, 0.5, 0.1746], ["Ga", 0.0, 0.8333, 0.1746], ["Ga", 1.0, 0.3333, 0.1746], ["N", 0.0, 0.5, 0.189], ["N", 0.1667, 0.8333, 0.189], ["N", 0.0, 0.0, 0.189], ["N", 0.1667, 0.3333, 0.189], ["N", 0.3333, 0.6667, 0.189], ["N", 0.3333, 0.1667, 0.189], ["N", 0.5, 0.5, 0.189], ["N", 0.6667, 0.8333, 0.189], ["N", 0.5, 0.0, 0.189], ["N", 0.6667, 0.3333, 0.189], ["N", 0.8333, 0.6667, 0.189], ["N", 0.8333, 0.1667, 0.189], ["Ga", 0.0, 0.5, 0.2328], ["Ga", 0.1667, 0.8333, 0.2328], ["Ga", 0.0, 0.0, 0.2328], ["Ga", 0.1667, 0.3333, 0.2328], ["Ga", 0.3333, 0.6667, 0.2328], ["Ga", 0.3333, 0.1667, 0.2328], ["Ga", 0.5, 0.5, 0.2328], ["Ga", 0.6667, 0.8333, 0.2328], ["Ga", 0.5, 0.0, 0.2328], ["Ga", 0.6667, 0.3333, 0.2328], ["Ga", 0.8333, 0.6667, 0.2328], ["Ga", 0.8333, 0.1667, 0.2328], ["N", 0.1667, 0.6667, 0.2472], ["N", 0.3333, 1.0, 0.2472], ["N", 0.1667, 0.1667, 0.2472], ["N", 0.3333, 0.5, 0.2472], ["N", 0.5, 0.8333, 0.2472], ["N", 0.5, 0.3333, 0.2472], ["N", 0.6667, 0.6667, 0.2472], ["N", 0.8333, 1.0, 0.2472], ["N", 0.6667, 0.1667, 0.2472], ["N", 0.8333, 0.5, 0.2472], ["N", 0.0, 0.8333, 0.2472], ["N", 1.0, 0.3333, 0.2472], ["H", 0.3333, 1.0, 0.27], ["H", 0.1667, 0.1667, 0.27], ["H", 0.3333, 0.5, 0.27], ["H", 0.5, 0.8333, 0.27], ["H", 0.6667, 0.6667, 0.27], ["H", 0.6667, 0.1667, 0.27], ["H", 0.8333, 0.5, 0.27], ["H", 0.0, 0.8333, 0.27], ["H", 1.0, 0.3333, 0.27], ["O", 0.1642, 0.1906, 0.8128], ["Be", 0.7531, 0.3726, 0.7605], ["O", 0.2249, 0.4881, 0.8728], ["O", 0.2833, 0.1023, 0.9599], ["Be", 0.6576, 0.3783, 0.8764], ["Be", 0.7364, 0.2589, 0.8387], ["Be", 0.7659, 0.0524, 0.7262], ["O", 0.3423, 0.2878, 0.8531], ["O", 0.7658, 0.9786, 0.9119], ["Be", 0.4052, 0.4351, 0.6864], ["O", 0.0072, 0.5379, 0.9565], ["Be", 0.2678, 0.607, 0.8053], ["O", 0.4193, 0.1677, 0.7935], ["O", 0.6557, 0.2063, 0.7688], ["O", 0.1301, 0.2848, 0.7591], ["O", 0.6598, 0.2968, 0.673], ["Be", 0.5295, 0.6123, 0.793], ["Hf", 0.1042, 0.4432, 0.7579], ["O", 0.6996, 0.1852, 0.9134], ["Be", 0.8191, 0.6877, 0.8114], ["Hf", 0.2979, 0.6939, 0.878], ["Be", 0.8056, 0.6342, 0.8983], ["O", 0.2841, 0.6129, 0.9581], ["O", 0.6961, 0.1383, 0.7151], ["Hf", 0.287, 0.1016, 0.826], ["Be", 0.7836, 0.205, 0.7855], ["Be", 0.667, 0.6702, 0.6798], ["Be", 0.6655, 0.1369, 0.6805], ["O", 0.3197, 0.6399, 0.6707], ["O", 0.9597, 0.0086, 0.9607], ["O", 0.4803, 0.9586, 0.7745], ["O", 0.4984, 0.04, 0.9591], ["Be", 0.9901, 0.6355, 0.8528], ["Hf", 0.9858, 0.7638, 0.7054], ["Be", 0.1786, 0.6756, 0.9462], ["O", 0.9004, 0.6237, 0.8243], ["O", 0.0271, 0.0795, 0.6679], ["O", 0.6647, 0.8955, 0.7372], ["O", 0.384, 0.8399, 0.7184], ["Be", 0.2335, 0.4853, 0.692], ["O", 0.4362, 0.6369, 0.9042], ["O", 0.2263, 0.894, 0.8018], ["O", 0.2432, 0.3539, 0.6712], ["O", 0.6571, 0.6111, 0.8101], ["Be", 0.5028, 0.5185, 0.731], ["O", 0.5206, 0.5188, 0.7649], ["O", 0.6254, 0.6659, 0.715], ["Hf", 0.1373, 0.8594, 0.8919], ["Be", 0.6867, 0.6885, 0.9466], ["Be", 0.0697, 0.1417, 0.735], ["O", 0.7, 0.1292, 0.8577], ["Hf", 0.3533, 0.4923, 0.9361], ["Hf", 0.862, 0.1527, 0.8856], ["O", 0.527, 0.5436, 0.9585], ["Hf", 0.1529, 0.1432, 0.9339], ["Be", 0.7812, 0.9819, 0.9478], ["Be", 0.6098, 0.1905, 0.7338], ["O", 0.3038, 0.1283, 0.6693], ["Be", 0.3606, 0.2211, 0.7214], ["O", 0.7547, 0.4748, 0.9023], ["Be", 0.3937, 0.2904, 0.8854], ["O", 0.8368, 0.7128, 0.9592], ["O", 0.0162, 0.2849, 0.8513], ["O", 0.2447, 0.6507, 0.771], ["O", 0.1718, 0.7637, 0.8559], ["Be", 0.9424, 0.8643, 0.9477], ["O", 0.5086, 0.0101, 0.6696], ["O", 0.8771, 0.8422, 0.7984], ["O", 0.3893, 0.0131, 0.8483], ["O", 0.8261, 0.7008, 0.6721], ["O", 0.4816, 0.8736, 0.8885], ["O", 0.0556, 0.921, 0.9242], ["Hf", 0.7633, 0.9134, 0.8178], ["O", 0.1807, 0.6959, 0.9106], ["O", 0.3861, 0.5564, 0.8142], ["O", 0.7381, 0.4622, 0.7838], ["O", 0.174, 0.8785, 0.7294], ["O", 0.7133, 0.3114, 0.9615], ["O", 0.3328, 0.9967, 0.911], ["O", 0.9022, 0.3627, 0.7552], ["O", 0.6384, 0.8046, 0.6698], ["O", 0.8727, 0.9949, 0.8555], ["Be", 0.51, 0.1124, 0.7822], ["O", 0.9215, 0.1083, 0.7183], ["O", 0.1845, 0.3156, 0.9588], ["Be", 0.0185, 0.0355, 0.8699], ["O", 0.6964, 0.3704, 0.8442], ["O", 0.8771, 0.8124, 0.7367], ["O", 0.2236, 0.8283, 0.9609], ["O", 0.4726, 0.373, 0.7103], ["O", 0.6047, 0.7865, 0.8478], ["O", 0.442, 0.1341, 0.7243], ["O", 0.572, 0.7851, 0.7925], ["Be", 0.9208, 0.1111, 0.684], ["Hf", 0.2811, 0.8429, 0.7631], ["Be", 0.7306, 0.7958, 0.7325], ["O", 0.9518, 0.5906, 0.72], ["O", 0.6982, 0.3643, 0.7264], ["Be", 0.6572, 0.1456, 0.9492], ["O", 0.3237, 0.3159, 0.9129], ["O", 0.7099, 0.6913, 0.9098], ["O", 0.1296, 0.9963, 0.8616], ["Be", 0.4805, 0.7301, 0.8236], ["O", 0.0502, 0.0422, 0.763], ["Hf", 0.8908, 0.3975, 0.705], ["Be", 0.3375, 0.9885, 0.9475], ["O", 0.7731, 0.1078, 0.9619], ["O", 0.5347, 0.5297, 0.6663], ["O", 0.1484, 0.8342, 0.6717], ["Hf", 0.6242, 0.8009, 0.8923], ["Hf", 0.8495, 0.4029, 0.9283], ["Hf", 0.5117, 0.0742, 0.8861], ["O", 0.372, 0.5328, 0.7135], ["Be", 0.7915, 0.4665, 0.8171], ["Be", 0.9882, 0.3929, 0.8289], ["Be", 0.5995, 0.3484, 0.7004], ["Be", 0.2852, 0.8538, 0.8311], ["Hf", 0.3316, 0.9714, 0.695], ["O", 0.9987, 0.4966, 0.8553], ["O", 0.041, 0.1338, 0.897], ["O", 0.3457, 0.7432, 0.8286], ["Hf", 0.4809, 0.7426, 0.7008], ["O", 0.7559, 0.0487, 0.7887], ["O", 0.6769, 0.8243, 0.9584], ["O", 0.9704, 0.3478, 0.9048], ["O", 0.9585, 0.4757, 0.6666], ["O", 0.8417, 0.3099, 0.8124], ["Be", 0.944, 0.8944, 0.7667], ["O", 0.5148, 0.2614, 0.8873], ["Hf", 0.2289, 0.3718, 0.8368], ["O", 0.9427, 0.7036, 0.8817], ["O", 0.127, 0.4545, 0.8072], ["O", 0.8167, 0.1522, 0.6683], ["Be", 0.6048, 0.9189, 0.7716], ["Be", 0.0554, 0.4189, 0.8746], ["Be", 0.6311, 0.5064, 0.7841], ["O", 0.0989, 0.4427, 0.7122], ["Be", 0.1879, 0.1704, 0.6816], ["Be", 0.1153, 0.1724, 0.7812], ["O", 0.2041, 0.1687, 0.7162]]}, "definitions": "The barrier for holes is the channel's valence edge less the insulator's, and that for electrons is the insulator's conduction edge less the channel's. By our own rule, the glass's valence edge passes over one filled level for every 20 anions, which in oxides usually puts it 0.2 to 0.7 eV under the highest, and with nitrogen can put it further. Its conduction edge passes over up to as many empty levels that are spread over fewer than ten atoms.", "run_times": ["r²SCAN and HSE06 on the channel's crystal (4 atoms): 11 s on 16 vCPUs (Intel Xeon).", "melt, quench and vibrations of the glass with PET-MAD, 6 runs (124 atoms): 1,548 to 3,564 s each on 4 vCPUs (AMD EPYC, Intel Xeon).", "r²SCAN relaxation of the glass in the DFT code, 6 runs (124 atoms): 141 to 421 s each on 16 vCPUs (AMD EPYC, Intel Xeon).", "levels of the glass in the DFT code, once with HSE06 and twice with dielectric-dependent PBE0, 6 runs (124 atoms): 295 to 444 s each on 16 vCPUs (AMD EPYC).", "melt and quench of the insulator on the channel with PET-MAD, 10 runs (308 atoms): 1,004 to 3,912 s each on 16 vCPUs (AMD EPYC, Intel Xeon).", "r²SCAN relaxation of the stack in the DFT code, 10 runs (398 atoms): 371 to 1,036 s each on 16 vCPUs (AMD EPYC, Intel Xeon)."]}